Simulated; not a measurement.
{"series": "Responses to fields and strains: GaN with 8 Ca on cation sites and 8 X on cation sites, in a cell of 48 formula units, as a film at +2% strain", "what_changes": "the element X", "about": "These values are gathered from the members' own records, and the series may have further members that aren't given here. A pair of members is compared in the methods that have both. The methods disagree on it if two put it in opposite orders, each by more than any stated margin, and it's otherwise too close to tell if one is within that margin. Signs are counted likewise. A percentage is null where the mean size is within the margin. Agreement between methods doesn't show that they're right.", "quantities": [{"quantity": "the wurtzite phase's static permittivity along c", "methods_and_checks": ["DFT, for one domain at 0 K, from structures that the learned potential PET-MAD proposed. Each functional has its own relaxations. Against measurements, the static permittivity of stress-free cells in r²SCAN+rVV10 had errors of +0 to +1% (2 values) in GaN."], "members": [{"member": "Ti", "r²SCAN+rVV10": 14.31, "r²SCAN": 14.53, "PBEsol": 15.41, "LDA": 14.87}, {"member": "Zr", "r²SCAN+rVV10": 15.4, "r²SCAN": 15.64, "PBEsol": 16.53, "LDA": 16.01}, {"member": "Hf", "r²SCAN+rVV10": 14.41, "r²SCAN": 14.62, "PBEsol": 15.45, "LDA": 14.91}, {"member": "Si", "r²SCAN+rVV10": 11.85, "r²SCAN": 12.04, "PBEsol": 12.65, "LDA": 12.12}], "agreement": {"margin": 0.05, "all methods": {"on_each_member's_sign": {"agree": 4, "disagree": 0}, "on_each_pair's_order": {"agree": 5, "disagree": 0, "too_close_to_tell": 1}}, "r²SCAN against r²SCAN+rVV10": {"on_each_member's_sign": {"agree": 4, "disagree": 0}, "on_each_pair's_order": {"agree": 6, "disagree": 0}, "mean_difference": 0.215, "mean_absolute_difference_as_percent_of_the_mean_size": 1.5, "mean_absolute_difference_in_changes_between_members_as_percent_of_their_mean_size": 1.5}, "PBEsol against r²SCAN+rVV10": {"on_each_member's_sign": {"agree": 4, "disagree": 0}, "on_each_pair's_order": {"agree": 5, "disagree": 0, "too_close_to_tell": 1}, "mean_difference": 1.02, "mean_absolute_difference_as_percent_of_the_mean_size": 7.3, "mean_absolute_difference_in_changes_between_members_as_percent_of_their_mean_size": 9.8}, "LDA against r²SCAN+rVV10": {"on_each_member's_sign": {"agree": 4, "disagree": 0}, "on_each_pair's_order": {"agree": 5, "disagree": 0, "too_close_to_tell": 1}, "mean_difference": 0.485, "mean_absolute_difference_as_percent_of_the_mean_size": 3.5, "mean_absolute_difference_in_changes_between_members_as_percent_of_their_mean_size": 10.0}}}, {"quantity": "the wurtzite phase's e33, in C/m²", "methods_and_checks": ["DFT, for one domain at 0 K, from structures that the learned potential PET-MAD proposed. Each functional has its own relaxations. This quantity wasn't checked against measurements in GaN."], "members": [{"member": "Ti", "r²SCAN+rVV10": 1.52, "r²SCAN": 1.41, "PBEsol": 1.54, "LDA": 1.67}, {"member": "Zr", "r²SCAN+rVV10": 1.96, "r²SCAN": 1.83, "PBEsol": 1.99, "LDA": 2.16}, {"member": "Hf", "r²SCAN+rVV10": 1.9, "r²SCAN": 1.77, "PBEsol": 1.92, "LDA": 2.06}, {"member": "Si", "r²SCAN+rVV10": 1.1, "r²SCAN": 0.99, "PBEsol": 1.13, "LDA": 1.24}], "agreement": {"margin": 0.015, "all methods": {"on_each_member's_sign": {"agree": 4, "disagree": 0}, "on_each_pair's_order": {"agree": 6, "disagree": 0}}, "r²SCAN against r²SCAN+rVV10": {"on_each_member's_sign": {"agree": 4, "disagree": 0}, "on_each_pair's_order": {"agree": 6, "disagree": 0}, "mean_difference": -0.12, "mean_absolute_difference_as_percent_of_the_mean_size": 7.4, "mean_absolute_difference_in_changes_between_members_as_percent_of_their_mean_size": 2.7}, "PBEsol against r²SCAN+rVV10": {"on_each_member's_sign": {"agree": 4, "disagree": 0}, "on_each_pair's_order": {"agree": 6, "disagree": 0}, "mean_difference": 0.025, "mean_absolute_difference_as_percent_of_the_mean_size": 1.5, "mean_absolute_difference_in_changes_between_members_as_percent_of_their_mean_size": 1.4}, "LDA against r²SCAN+rVV10": {"on_each_member's_sign": {"agree": 4, "disagree": 0}, "on_each_pair's_order": {"agree": 6, "disagree": 0}, "mean_difference": 0.163, "mean_absolute_difference_as_percent_of_the_mean_size": 10.0, "mean_absolute_difference_in_changes_between_members_as_percent_of_their_mean_size": 6.4}}}, {"quantity": "the wurtzite phase's d33 with its plane clamped, in pm/V", "methods_and_checks": ["DFT, for one domain at 0 K, from structures that the learned potential PET-MAD proposed. Each functional has its own relaxations. This quantity wasn't checked against measurements in GaN."], "members": [{"member": "Ti", "r²SCAN+rVV10": 7.11, "r²SCAN": 6.64, "PBEsol": 7.74, "LDA": 7.93}, {"member": "Zr", "r²SCAN+rVV10": 10.47, "r²SCAN": 9.79, "PBEsol": 11.46, "LDA": 11.85}, {"member": "Hf", "r²SCAN+rVV10": 9.99, "r²SCAN": 9.33, "PBEsol": 10.81, "LDA": 11.06}, {"member": "Si", "r²SCAN+rVV10": 4.15, "r²SCAN": 3.8, "PBEsol": 4.57, "LDA": 4.7}], "agreement": {"margin": 0.05, "all methods": {"on_each_member's_sign": {"agree": 4, "disagree": 0}, "on_each_pair's_order": {"agree": 6, "disagree": 0}}, "r²SCAN against r²SCAN+rVV10": {"on_each_member's_sign": {"agree": 4, "disagree": 0}, "on_each_pair's_order": {"agree": 6, "disagree": 0}, "mean_difference": -0.54, "mean_absolute_difference_as_percent_of_the_mean_size": 6.8, "mean_absolute_difference_in_changes_between_members_as_percent_of_their_mean_size": 5.4}, "PBEsol against r²SCAN+rVV10": {"on_each_member's_sign": {"agree": 4, "disagree": 0}, "on_each_pair's_order": {"agree": 6, "disagree": 0}, "mean_difference": 0.715, "mean_absolute_difference_as_percent_of_the_mean_size": 9.0, "mean_absolute_difference_in_changes_between_members_as_percent_of_their_mean_size": 8.7}, "LDA against r²SCAN+rVV10": {"on_each_member's_sign": {"agree": 4, "disagree": 0}, "on_each_pair's_order": {"agree": 6, "disagree": 0}, "mean_difference": 0.955, "mean_absolute_difference_as_percent_of_the_mean_size": 12.0, "mean_absolute_difference_in_changes_between_members_as_percent_of_their_mean_size": 12.5}}}, {"quantity": "the wurtzite phase's thickness coupling kt², in %", "methods_and_checks": ["DFT, for one domain at 0 K, from structures that the learned potential PET-MAD proposed. Each functional has its own relaxations. This quantity wasn't checked against measurements in GaN."], "members": [{"member": "Ti", "r²SCAN+rVV10": 7.8, "r²SCAN": 6.8, "PBEsol": 8.1, "LDA": 9.1}, {"member": "Zr", "r²SCAN+rVV10": 13.1, "r²SCAN": 11.4, "PBEsol": 13.5, "LDA": 15.3}, {"member": "Hf", "r²SCAN+rVV10": 13.0, "r²SCAN": 11.3, "PBEsol": 13.2, "LDA": 14.7}, {"member": "Si", "r²SCAN+rVV10": 4.2, "r²SCAN": 3.4, "PBEsol": 4.4, "LDA": 5.2}], "agreement": {"margin": 0.15, "all methods": {"on_each_member's_sign": {"agree": 4, "disagree": 0}, "on_each_pair's_order": {"agree": 5, "disagree": 0, "too_close_to_tell": 1}}, "r²SCAN against r²SCAN+rVV10": {"on_each_member's_sign": {"agree": 4, "disagree": 0}, "on_each_pair's_order": {"agree": 5, "disagree": 0, "too_close_to_tell": 1}, "mean_difference": -1.3, "mean_absolute_difference_as_percent_of_the_mean_size": 13.6, "mean_absolute_difference_in_changes_between_members_as_percent_of_their_mean_size": 10.7}, "PBEsol against r²SCAN+rVV10": {"on_each_member's_sign": {"agree": 4, "disagree": 0}, "on_each_pair's_order": {"agree": 5, "disagree": 0, "too_close_to_tell": 1}, "mean_difference": 0.275, "mean_absolute_difference_as_percent_of_the_mean_size": 2.9, "mean_absolute_difference_in_changes_between_members_as_percent_of_their_mean_size": 2.2}, "LDA against r²SCAN+rVV10": {"on_each_member's_sign": {"agree": 4, "disagree": 0}, "on_each_pair's_order": {"agree": 5, "disagree": 0, "too_close_to_tell": 1}, "mean_difference": 1.55, "mean_absolute_difference_as_percent_of_the_mean_size": 16.3, "mean_absolute_difference_in_changes_between_members_as_percent_of_their_mean_size": 12.5}}}, {"quantity": "the wurtzite phase's C33, in GPa", "methods_and_checks": ["DFT, for one domain at 0 K, from structures that the learned potential PET-MAD proposed. Each functional has its own relaxations. Against measurements, the stiffness of stress-free cells in r²SCAN+rVV10 had errors of −2 to +5% (5 values) in GaN."], "members": [{"member": "Ti", "r²SCAN+rVV10": 213.0, "r²SCAN": 212.0, "PBEsol": 199.0, "LDA": 210.0}, {"member": "Zr", "r²SCAN+rVV10": 187.0, "r²SCAN": 186.0, "PBEsol": 174.0, "LDA": 182.0}, {"member": "Hf", "r²SCAN+rVV10": 190.0, "r²SCAN": 190.0, "PBEsol": 177.0, "LDA": 187.0}, {"member": "Si", "r²SCAN+rVV10": 265.0, "r²SCAN": 260.0, "PBEsol": 247.0, "LDA": 265.0}], "agreement": {"margin": 1.5, "all methods": {"on_each_member's_sign": {"agree": 4, "disagree": 0}, "on_each_pair's_order": {"agree": 6, "disagree": 0}}, "r²SCAN against r²SCAN+rVV10": {"on_each_member's_sign": {"agree": 4, "disagree": 0}, "on_each_pair's_order": {"agree": 6, "disagree": 0}, "mean_difference": -1.75, "mean_absolute_difference_as_percent_of_the_mean_size": 0.8, "mean_absolute_difference_in_changes_between_members_as_percent_of_their_mean_size": 5.8}, "PBEsol against r²SCAN+rVV10": {"on_each_member's_sign": {"agree": 4, "disagree": 0}, "on_each_pair's_order": {"agree": 6, "disagree": 0}, "mean_difference": -14.5, "mean_absolute_difference_as_percent_of_the_mean_size": 6.8, "mean_absolute_difference_in_changes_between_members_as_percent_of_their_mean_size": 6.2}, "LDA against r²SCAN+rVV10": {"on_each_member's_sign": {"agree": 4, "disagree": 0}, "on_each_pair's_order": {"agree": 6, "disagree": 0}, "mean_difference": -2.75, "mean_absolute_difference_as_percent_of_the_mean_size": 1.3, "mean_absolute_difference_in_changes_between_members_as_percent_of_their_mean_size": 5.8}}}]}